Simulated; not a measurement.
{"formula": "AlV4S8", "space_group": "F-43m", "property": "surface energy and work function", "of": {"face": "(1 1 1)", "terminations": ["V, with 3 S at 1.06 Å beneath it as cut", "Al, with S at 0.64 Å beneath it as cut"]}, "method": {"name": "r²SCAN on a slab", "program": "dft", "known_error": "In our r²SCAN tests on four faces of Fe and Ni, work functions were 0.25 to 1.0 eV too low, and Fe's mean surface energy matched measurement; other magnets' are untested."}, "notes": ["Those differ slightly, which adds to the error of any difference between the runs, and can by itself fail a check.", "The surface stress is rough: in our test on one face of a metal, it went from 0.8 to 1.9 N/m with the mesh and the thickness.", "The moments are sizes, for each element's outermost atoms, however deep those lie. Each is within a sphere whose radius is about 0.4 of its atom's shortest bond, so a change in that bond at the face changes the value by that alone.", "The cut breaks 7.4 V–S (2.55 Å) and 2.5 Al–S (2.26 Å) bonds per nm², for the two new faces together.", "The slab's two sides differ, so its energy and stress are their means, and any pair of numbers is in the order of the terminations.", "The slab is bare and stoichiometric. A learned potential (PET-OMat) chose its cut and starting positions, from which r²SCAN relaxed it, with its middle held. A reconstruction may have been missed, and no other thickness was tried.", "The remaining notes are on the crystal's structure and ground state.", "Without a U, r²SCAN can turn an insulating sulfide or selenide with moments into a metal, as r²SCAN did GaV₄S₈ in our tests, though most such metals had no gap in HSE06 either.", "r²SCAN can give a metal moments that are too large, or that the real one lacks, and can choose the wrong order."], "caution": "Some of these results are doubtful; see the notes after them.", "structure": {"cell": {"a": 9.701}, "sites": [["Al", "4a", 0, 0, 0], ["V", "16e", 0.3939, 0.3939, 0.3939], ["S", "16e", 0.1346, 0.1346, 0.1346], ["S", "16e", 0.6284, 0.6284, 0.6284]], "relaxed_in": "r²SCAN", "starting_structure": "a calculated one from the Materials Project", "slab": {"atoms": 26, "thickness_A": 11.2, "surface_cell": {"a": 6.86, "b": 6.86, "gamma": 120.0}}}, "values": {"mean_surface_energy_J_per_m2": 0.72, "work_function_eV": null, "mean_tensile_surface_stress_averaged_over_directions_N_per_m": -0.6, "outer_atoms_move_out_from_slab_middle_A": [{"V": -0.34}, {"Al": -1.12}], "moment_within_spheres_of_topmost_atoms_μB": [{"V": 1.33}, {"V": 1.42}], "their_moment_within_spheres_in_the_crystal_μB": [{"V": 1.15}, {"V": 1.15}]}, "ground_state": {"method": "r²SCAN", "program": "dft", "energy_above_hull_meV_per_atom": 0, "magnetic_order": "ferromagnetic"}, "notes_on_the_results": {"notes": ["The crystal has next to no gap, but the slab has one of 0.20 eV, and its Fermi level is taken at the middle of that. So its levels are unreliable, and aren't given as values.", "Relaxing moves Al atoms by up to 1.1 Å, so the values are of a face that has rearranged, and may no longer end as it was cut.", "The slab was started in the crystal's magnetic order, and no other was tried, but the spins of some V atoms near a face turned over.", "The remaining notes are on the crystal's structure and ground state.", "The V ions lie on a symmetry axis and, by a rough count from the net moment, may have their d level partly filled, and no run started from a Jahn–Teller distortion that alternates from ion to ion. So r²SCAN could have missed a gap that needs such a distortion, or an order of the orbitals or charges."]}, "run_times": {"this_property": ["The learned potential PET-OMat, first guess at the structure, which DFT may not use (13 atoms): 11 s on 4 vCPUs (Intel Xeon).", "The learned potential PET-OMat, screening and relaxations of candidate slabs, 3 runs (at most 96 atoms): from 1.9 min (1 face) to 3.8 min (7 faces) on 16 vCPUs, summing to 7.9 min.", "r²SCAN relaxation in a fixed cell (39 atoms, 36 k-points, spin-polarised, cell with vacuum, 7 steps): 67 s on 16 vCPUs (AMD EPYC).", "r²SCAN single point, 6 runs (spin-polarised): from 32 s (26 atoms, 64 k-points, cell with vacuum) to 3.3 min (13 atoms, 912 k-points) on 16 vCPUs (AMD EPYC), summing to 10 min.", "r²SCAN relaxation in a fixed cell, 2 runs (spin-polarised, cell with vacuum): 5.9 min (26 atoms, 36 k-points, 7 steps) and 23 min (39 atoms, 24 k-points, 8 steps) on 16 vCPUs (AMD EPYC).", "r²SCAN single point with band energies, 2 runs (spin-polarised, cell with vacuum): 49 s (26 atoms, 64 k-points, bands at 7 k-points) and 2.3 min (39 atoms, 48 k-points, bands at 14 k-points) on 16 vCPUs (AMD EPYC).", "Together these used 14 vCPU-hours.", "These runs were for 3 cuts of its faces together."]}}